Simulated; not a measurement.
{"formula": "Ca2TaMoO6", "space_group": "P2_1/c", "property": "Bader charges", "method": {"name": "r²SCAN+U (U = 2.7 eV on Mo), with Bader's analysis of the density", "program": "our DFT code", "known_error": "In our tests on over 100 crystals, our DFT code's and VASP's mean charges of an element differed by 0.01 e in the median, and by about 0.3 e at most, in perchlorates, where our DFT code's match a calculation with all the electrons."}, "notes": ["A Bader charge is not an oxidation state: in a salt it's usually smaller, and in an alloy it also counts how the atoms share the space.", "Our own script averages the atoms' charges, and gives any maximum of the density on a bond between two like atoms of a non-metal or metalloid to those atoms.", "The values leave out spin–orbit coupling.", "The remaining notes are on the crystal's structure and ground state.", "The gap in r²SCAN+U may be too narrow, but a U on Mo or W can also open a gap in a crystal that is really a metal.", "r²SCAN+U can choose the wrong magnetic order, or give one to a crystal that really has none."], "caution": "The crystal's structure or ground state is in some doubt; see the notes after the results.", "structure": {"cell": {"a": 5.488, "b": 5.68, "c": 9.567, "beta": 124.73}, "sites": [["Ca", "4e", 0.2342, 0.0529, 0.7476], ["Mo", "2a", 0, 0, 0], ["Ta", "2d", 0.5, 0, 0.5], ["O", "4e", 0.1592, 0.1931, 0.4517], ["O", "4e", 0.2532, 0.7122, 0.4434], ["O", "4e", 0.3595, 0.0376, 0.2585]], "relaxed_in": "r²SCAN+U (U = 2.7 eV on Mo)", "starting_structure": "a guess, made by putting other elements into a known structure and scaling its cell"}, "values": {"mean_charges_e": {"Ca": 1.6, "Ta": 2.98, "Mo": 1.98, "O": -1.36}, "mean_basin_volumes_Å3": {"Ca": 11.5, "Mo": 12.2, "Ta": 8.9, "O": 13.1}}, "ground_state": {"method": "r²SCAN+U", "program": "our DFT code", "energy_above_hull_meV_per_atom": 0, "magnetic_order": "antiferromagnetic"}, "notes_on_the_results": {"notes": ["The remaining notes are on the crystal's structure and ground state.", "In rougher runs, whose k-points may differ, another magnetic order lies only 0.2 meV per Mo below the one that is given, and has a gap in r²SCAN+U that is about 0.3 eV wider."]}, "run_times": {"this_property": ["Our DFT code, r²SCAN+U single point with Bader charges (20 atoms, 150 k-points, spin-polarised): 44 s on 16 vCPUs (AMD EPYC)."]}}